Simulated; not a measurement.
{"step": "Hf(HCl)(NH)Cl* → Hf(NH)Cl* + HCl*", "face": "HfN(100)", "about": "Part of a network of reactions for the thermal atomic layer deposition of HfN on itself. The slab was cut from the crystal at rev-vdW-DF2's lattice (a = 4.529 Å), and is 6.9 Å thick, with its lowest 50% of atoms held and Hf and N outermost. In rev-vdW-DF2 it had the lowest surface energy of 6 endings with the film's own formula, of 6 low-index faces that aren't polar, each in its smallest cell. In rev-vdW-DF2's tests of this slab with Cl, CO and an adatom, a finer k-mesh than the energies' moved an energy of adsorption by up to 0.02 eV (1.1%), a wider cell (where the site was the same) by 0.01 eV (0.6%), and more held layers by 0.07 eV (3.0%), where the percentages are of those energies' mean size. Its low work function can bring the program's warning of density in the vacuum, but 7.5 Å more vacuum moved the energies of NH₃, NH₂ and Br by at most 0.001 eV (0.1% of their binding). Vibrations are taken on a rigid slab, so by the reduced mass the stretch of a bond to one of its N, other than H's, can be a quarter or more too low.", "method": "Plane-wave PAW DFT in our DFT code. rev-vdW-DF2 made the structures and vibrations, from starts that learned potentials proposed, and r²SCAN+rVV10, optB88-vdW and RPBE are single points on those structures. optB88-vdW is close kin to rev-vdW-DF2, so their agreement shows little, and RPBE has no dispersion, so it binds large fragments too weakly. A star marks what is adsorbed. Each fragment is alone in its cell on a clean face, where a film that grows is crowded and rough. Energies are electronic, with no zero-point energy unless they say so. The slab is Hf40N40, with its lowest 40 atoms held, in a cell of 1.03 nm² by 27.5 Å, with a dipole correction. Its k-mesh is 2×2 shifted for structures and 3×3 for energies, which are extrapolated from a Gaussian smearing of 0.2 eV. Each energy had a search for lower electronic states. rev-vdW-DF2's also tested for a magnet, and the other methods have spin only where it found one. Wavenumbers are with the slab held still, so by the reduced mass the stretch of a bond to one of its atoms is too low, by up to about half where that atom is much the lighter. Reactants and products are each at their lowest found, and apart, from runs that aren't among those timed here. Atoms count as bonded within 1.22 times the sum of their covalent radii plus 0.1 Å, and hollows of different stacking aren't told apart.", "search": "The learned potential PET-MAD began 18 scans and 40 guesses with the bonds half made, and refined the lowest, which it also tried at 24 other places. Another learned potential climbed from 32 copies of the lowest tops. DFT tried 3 of the lowest paths, and a lower one may exist. Moves between sites and conformers are taken to be faster than the step. One calculator jumped between all these structures, which is the likely cause of any warning on its trajectory's energy.", "known_errors": ["Against 15 barriers of small molecules on Ru, Rh, Ir and NiAl, derived from measurements (three are those of functionals that match molecular beams, one of them RPBE), the mean absolute error was 0.41 eV (46% of the mean size) in rev-vdW-DF2, 0.50 (55%) in r²SCAN+rVV10, 0.35 (39%) in optB88-vdW and 0.16 (18%) in RPBE. On average rev-vdW-DF2 put the 7 from the gas 0.56 eV (77%) too low, the 5 splittings on the surface 0.29 eV (31%) too low and the 3 recombinations 0.28 eV (22%) too high. In rev-vdW-DF2, 29 differences between them of over 0.2 eV (0.87 on average) were 58% off, and 86% had the right sign. So rev-vdW-DF2 missed our pass mark (0.2 eV and 25%, with differences under 50% off and 85% right in sign). RPBE met it. Trends between faces are barely tested. No measured case had a halogen, a precursor or a large ligand, or was on Mo or a silicide.", "In all 26 whole reactions that were checked against tabulated enthalpies (of metal halides, carbonyls and RuO₄), all four methods put the way from the gaseous precursor to the film too far uphill, by a mean 1.6 to 1.9 eV a molecule (47% to 57% of the mean size). Their spread doesn't show this error, and how it's shared among the steps is unknown.", "A random 162 steps were searched again on PET-MAD alone, about three times as hard and from another seed. In rev-vdW-DF2 its top was over 0.1 eV lower (about 14% of a typical barrier) in 24, and that much higher in 11. Only 10 of the lower ones were converged saddles that lead to the products, and those were at most 0.5 eV lower.", "As a test of the program alone, VASP made r²SCAN+rVV10 single points on the same structures for 1099 steps of smaller fragments without spin. Its barriers differed from our DFT code's by a mean 0.004 eV (0.6% of their mean size), and by at most 0.03."], "outcome": "The top is a saddle that was converged on DFT's forces, with a negative curvature along its mode. DFT relaxations from its two sides gave the structures before and after it. Those could stop at 0.05 eV/Å, so either may be a shelf and no true minimum.", "top_above_the_reactants_eV": {"rev-vdW-DF2": 0.17, "r²SCAN+rVV10": 0.23, "optB88-vdW": 0.17, "RPBE": 0.07, "range": "0.16 eV, 100% of their mean size (0.06 eV without RPBE)"}, "rates": {"about": "By transition-state theory, at kT/h over the highest in free energy of the top and the two sides, with no tunnelling, diffusion or count of equivalent paths. Where two fragments meet, a constant is per site, and is to be multiplied by both coverages. The adsorbate's atoms vibrate harmonically on a rigid slab, with imaginary modes and those under 50 cm⁻¹ raised to that, which understates the entropy of what is loosely bound.", "°C": [200, 300, 400], "forward": {"rev-vdW-DF2_zero_point_change_to_the_top_eV": -0.01, "rev-vdW-DF2_prefactor_over_the_top_at_300_°C_per_s": "2.3e+12", "log10_rate_constant_per_s": {"rev-vdW-DF2": [10.6, 10.9, 11.1], "r²SCAN+rVV10": [10.0, 10.4, 10.7], "optB88-vdW": [10.6, 10.9, 11.1], "RPBE": [11.7, 11.8, 11.9], "range": [1.7, 1.4, 1.2], "range_without_RPBE": [0.6, 0.5, 0.4]}}}, "in_rev-vdW-DF2": {"apart": {"Hf(HCl)(NH)Cl*": "Hf to 4 Hf and 1 N; Cl to 1 Hf; N to 1 Hf", "Hf(NH)Cl*": "Hf to 4 Hf and 1 N; Cl to 1 Hf; N to 1 Hf"}, "along_the_path": {"before": {"eV_against_the_top_on_the_structures_mesh": -0.17, "parting_Hf1–Cl2_Å": 2.84, "bonded": "Hf to 4 Hf and 1 N; Cl to 1 Hf; N to 1 Hf"}, "top": {"eV_against_the_top_on_the_structures_mesh": 0.0, "parting_Hf1–Cl2_Å": 3.78, "bonded": "Hf to 4 Hf and 1 N; Cl to 1 Hf; N to 1 Hf"}, "after": {"eV_against_the_top_on_the_structures_mesh": -3.06, "parting_Hf1–Cl2_Å": 4.94, "bonded": "Hf to 4 Hf and 1 N; Cl to 1 Hf (×2); H to 1 Hf; N to 1 Hf"}}, "at_the_top": {"bonds_to_the_slab_Å": {"Hf1–N(s)": [2.06], "Hf1–Hf(s)": [3.05, 3.15, 3.16, 3.17], "Cl4–Hf(s)": [2.71], "N5–Hf(s)": [2.13]}, "own_bonds_Å": {"Cl2–H3": 1.31, "Hf1–Cl4": 2.55, "Hf1–N5": 1.98, "N5–H6": 1.02}, "bader_charge_e": -0.62, "bader_charges_e": {"Hf1": 1.3, "Cl2": -0.35, "H3": 0.3, "Cl4": -0.74, "N5": -1.47, "H6": 0.35}, "work_function_eV": {"clean": 2.87, "with_it": 3.58}, "d_band_centre_of_the_bonded_atoms_when_clean_eV": 1.44, "largest_move_of_a_slab_atom_Å": 0.24, "wavenumbers_cm-1": "29i 22 44 63 87 102 153 155 166 239 270 350 410 426 571 642 2636 3441", "structure_Å": "Hf1 0.00 0.00 2.06; Cl2 -2.77 0.25 4.62; H3 -2.50 -0.81 3.89; Cl4 -1.10 -2.23 2.65; N5 0.87 1.77 2.19; H6 1.18 2.44 2.90; Hf(s) 2.09 -1.08 -0.05; Hf(s) -1.05 -2.11 -0.06; Hf(s) 1.05 2.08 0.09; Hf(s) -2.10 1.02 -0.05; N(s) 0.00 -0.01 0.00"}}, "notes": ["HCl* has no energy, as it relaxed to Cl* + H*.", "Past the top further bonds part, to give HfH(NH)Cl* + Cl*, so the path doesn't end at the equation's products, and any backward rate follows only from detailed balance."], "doubts": ["Some of these results are doubtful; see the notes after them."], "notes_on_the_results": {"doubts": ["No minimum was found for HCl on this face, so the barrier leaves out the products. With HCl as a gas they lie 0.36 eV above the reactants in rev-vdW-DF2, and 0.19 eV above this top, so freeing it takes at least that much more."]}, "run_times": ["a search for a fragment's poses with the learned potential PET-MAD (86 atoms): 743 s on 16 vCPUs (Intel Xeon).", "a search for a step's saddles with the learned potential PET-MAD (86 atoms): 1,751 s on 16 vCPUs (AMD EPYC).", "rev-vdW-DF2 search for a saddle and its ends in our DFT code, with the learned potential PET-MAD choosing the steps, 2 runs (86 atoms): 1,289 to 5,264 s each on 16 vCPUs (Intel Xeon).", "rev-vdW-DF2 relaxation of a slab in our DFT code (80 atoms): 41 s on 16 vCPUs (AMD EPYC).", "rev-vdW-DF2 single point on a slab in our DFT code, with a search for lower electronic states, 3 runs (80 to 86 atoms): 36 to 578 s each on 16 vCPUs (AMD EPYC).", "r²SCAN+rVV10 single point on a slab in our DFT code, with a search for lower electronic states, 2 runs (80 to 86 atoms): 328 to 471 s each on 16 vCPUs (Intel Xeon).", "optB88-vdW single point on a slab in our DFT code, with a search for lower electronic states, 2 runs (80 to 86 atoms): 99 to 166 s each on 16 vCPUs (Intel Xeon).", "RPBE single point on a slab in our DFT code, with a search for lower electronic states, 2 runs (80 to 86 atoms): 116 to 218 s each on 16 vCPUs (Intel Xeon).", "searches for saddles and their ends with a learned potential, and not DFT (86 atoms): 37 s on one shared H100.", "rev-vdW-DF2 force constants of an adsorbate by finite differences in our DFT code (86 atoms): 765 s on 16 vCPUs (AMD EPYC)."]}